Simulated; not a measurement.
{"film": "amorphous In–Ga–Zn oxide (In:Ga:Zn = 2:1:1)", "defect": "an oxygen vacancy", "method": "Plane-wave PAW DFT in VASP 6.6.1, with the potentials In_d, Ga_d_GW, Zn, O and H, at 450 eV, in a periodic amorphous cell of about 72 metal atoms, made self-consistent at the one k-point (¼, ¼, ¼). Each run begins with a rough one in PBEsol, which in a charged cell gives a BRMIX warning, as it starts from neutral atoms. Every run is a single point at a structure that r²SCAN relaxed in our DFT code, in a cell that a learned potential had quenched. A defect's structure is a minimum from a search about one site. It needn't be the lowest there, nor its charge the stable one. The cell has one defect for about 100 O, and a uniform background cancels any charge. Its O are matched to the perfect film's by the least movement, which also names any vacant site, and a distance from the defect is from the nearest of that site and its H. r²SCAN and LAK are meta-GGAs, and HSE06 is a screened hybrid. A hyperfine coupling, as ESR or ENDOR sees it, is between the cell's one unpaired electron and a nucleus, with the atoms at rest, scalar relativity and no spin–orbit coupling. It has an isotropic (Fermi contact) part and a dipolar one, and its principal values include both. The core's polarisation is included for O, and left out for the metals. The nuclear g-factors are 5.586 for ¹H, −0.758 for ¹⁷O, 1.231 for ¹¹⁵In, 1.344 for ⁶⁹Ga and 0.350 for ⁶⁷Zn, from PySCF's table. An atom's spin is that within its own sphere, so the atoms' spins add up to less than one, and H's small sphere holds only about 37% of a neutral H atom's. The spread is the share of the atoms over which the spin lies, by the participation ratio of their spins' sizes. The pattern's standard deviation is that in field of all the ESR lines together, resolved splittings included, from the couplings of all the cell's In, Ga and H, taken as those isotopes, over all directions, at a g of 2 and in a much greater field. It isn't one line's width, and where one nucleus gives most of it, ESR may see separate lines. In, Ga and Zn count as bonded to O within 2.65, 2.35 and 2.5 Å, and to H within 2.45, 2.2 and 2.25, and H to O within 1.3.", "film's_making": "The film is modelled by 8 cubic, periodic and stoichiometric cells of 171 atoms, with no surface and no hydrogen of their own. A learned potential cooled each from a melt, at 10 K/ps from 1,900 to 700 K, at no pressure. r²SCAN relaxed the cells to zero pressure, though a cube keeps a shear stress of about 1 GPa, and aged them: it put a vacancy (neutral, and +2) or a proton at each O, or a hydride beside each metal atom, relaxed, undid that and relaxed again, and kept any form that was over 0.04 eV lower with no O–O or metal–metal bond. A wider search can still find lower ones. A sputtered or ALD film isn't made so, and its structure may differ.", "known_errors": "Such a form is almost never the stable one, and many sites have none. Of about 2,100, 99% lay over the mean of the two neighbouring charges in HSE06, and a neutral H atom by 1.7 to 3.2 eV. In eight small radicals in r²SCAN, each element's largest principal values were on average within 3% of those of PySCF with all electrons. In another, whose spin lies in a p orbital of O, r²SCAN's isotropic part there was 50% too large, and HSE06's 4%. At a Zn with spin in its d shell, the core's term that is left out can exceed the isotropic coupling. In six defects' cells in r²SCAN, four k-points moved the largest isotropic coupling by at most 3%, though in three the gap closed, so a larger cell, which wasn't tried, might not hold the electron so. LAK's and HSE06's values are at r²SCAN's structure, and would differ at their own. No second code has repeated a film.", "lab_check": "Against the largest principal values at ten nuclei, of interstitial Zn in ZnSe, H in CaF₂, muonium in MgO and the radicals ZnH, GaO and InO, HSE06's median miss was 5%, with eight within 30%, which passes our bars of 15% and three quarters. r²SCAN's was 5%, and LAK's 6%. But the only Ga and In among them, in GaO and InO, were 46 and 68% too small in HSE06, 30 and 44% in r²SCAN, and 10 and 12% in LAK. We found no measured coupling of a vacancy, or in a film.", "series": "Hyperfine couplings: oxygen vacancies in amorphous In–Ga–Zn oxide (In:Ga:Zn = 2:1:1)", "cell": {"name": "cell 2, site 107", "atoms_with_no_defect": "In36 Ga18 Zn18 O99", "side_Å": 13.01, "film's_density_g/cm³": 6.1}, "charge": "+1", "metals_about_the_vacant_site_in_the_perfect_film": "In3Zn", "atoms_within_4_Å_of_the_defect_or_described_below,_by_their_numbers_in_this_cell,_xyz_in_Å": "the vacant site: 0.00 0.00 0.00; In 31: -0.22 -1.81 0.92; Zn 57: 0.76 -0.69 -1.82; In 6: -2.12 0.76 -0.04; In 5: 1.59 0.95 1.44; O 118: -1.88 -0.63 1.68; O 92: 0.82 -0.75 2.48; O 167: 1.57 2.21 -0.21; O 100: 0.54 -2.42 -1.15; O 148: -1.77 0.23 -2.16; O 98: -0.04 2.13 1.98; O 125: 2.68 0.05 -1.51; O 82: -1.83 2.83 -0.33; O 106: 0.74 0.23 -3.43; O 155: 1.42 -3.08 1.36; O 90: 3.38 -0.79 1.19; O 91: -1.56 -3.31 0.47; In 10: 0.17 3.67 0.49; O 136: -3.62 -0.72 -0.48; Ga 53: -0.84 1.19 -3.47; Ga 40: 2.95 2.01 -1.37; Ga 44: 2.45 -1.87 2.44; In 17: -3.03 0.37 3.20", "about_this_form": ["In r²SCAN this form's highest filled level lies over the conduction edge or within 0.6 eV of it, so in a larger cell the band may take its electrons."], "electrons": "one more than O²⁻, OH⁻, H⁻ and H₂ need", "spin's_spread": {"r²SCAN": 0.13, "LAK": 0.113, "HSE06": 0.099}, "atom_with_the_most_spin_in_its_sphere": {"r²SCAN": "In 31", "LAK": "In 31", "HSE06": "In 31"}, "nuclei,_which_are_any_H_and_the_atoms_with_the_most_spin_or_contact_density": [{"nucleus": "¹¹⁵In of atom 31", "neighbours": "O at 2.06, 2.12, 2.16, 2.18 and 2.29 Å; nearest metal In at 3.07 Å", "from_the_defect_Å": 2.04, "in_the_perfect_film": "O at 2.05, 2.11, 2.12, 2.16, 2.17 and 2.56 Å; nearest metal In at 3.05 Å", "moved_from_there_Å": 0.14, "spin_in_s,_p_and_d": {"r²SCAN": "0.042 0.029 0.008", "LAK": "0.043 0.035 0.007", "HSE06": "0.052 0.032 0.008"}, "isotropic_coupling_MHz": {"r²SCAN": 1296, "LAK": 1252, "HSE06": 1455}, "principal_values_MHz": {"r²SCAN": [1259, 1262, 1367], "LAK": [1210, 1211, 1334], "HSE06": [1414, 1416, 1535]}}, {"nucleus": "¹⁷O of atom 100", "neighbours_(and_how_many_O_each_metal_has)": "Zn at 1.86 Å (3 O), In at 2.21 Å (6 O), In at 2.22 Å (5 O), In at 2.29 Å (5 O)", "from_the_defect_Å": 2.74, "in_the_perfect_film": "Zn at 1.92 Å (4 O), In at 2.12 Å (5 O), In at 2.14 Å (6 O), In at 2.56 Å (6 O)", "moved_from_there_Å": 0.15, "spin_in_s,_p_and_d": {"r²SCAN": "0.008 0.046 0.000", "LAK": "0.008 0.051 0.000", "HSE06": "0.009 0.048 0.000"}, "isotropic_coupling_MHz": {"r²SCAN": -77, "LAK": -80, "HSE06": -83}, "principal_values_MHz": {"r²SCAN": [-68, -68, -96], "LAK": [-70, -70, -98], "HSE06": [-73, -73, -103]}}, {"nucleus": "¹¹⁵In of atom 6", "neighbours": "O at 2.11, 2.15, 2.21, 2.21 and 2.22 Å; nearest metal Ga at 3.13 Å", "from_the_defect_Å": 2.25, "in_the_perfect_film": "O at 2.13, 2.14, 2.17, 2.24, 2.24 and 2.39 Å; nearest metal Ga at 3.14 Å", "moved_from_there_Å": 0.12, "spin_in_s,_p_and_d": {"r²SCAN": "0.020 0.014 0.004", "LAK": "0.019 0.015 0.004", "HSE06": "0.023 0.016 0.004"}, "isotropic_coupling_MHz": {"r²SCAN": 606, "LAK": 529, "HSE06": 638}, "principal_values_MHz": {"r²SCAN": [588, 589, 642], "LAK": [508, 510, 569], "HSE06": [618, 619, 679]}}, {"nucleus": "¹⁷O of atom 118", "neighbours_(and_how_many_O_each_metal_has)": "In at 2.15 Å (5 O), In at 2.18 Å (5 O), In at 2.21 Å (6 O), In at 2.22 Å (5 O)", "from_the_defect_Å": 2.6, "in_the_perfect_film": "In at 2.07 Å (4 O), In at 2.14 Å (6 O), In at 2.17 Å (6 O), In at 2.39 Å (6 O)", "moved_from_there_Å": 0.22, "spin_in_s,_p_and_d": {"r²SCAN": "0.009 0.027 0.000", "LAK": "0.008 0.031 0.000", "HSE06": "0.010 0.026 0.000"}, "isotropic_coupling_MHz": {"r²SCAN": -79, "LAK": -79, "HSE06": -91}, "principal_values_MHz": {"r²SCAN": [-73, -74, -91], "LAK": [-73, -73, -90], "HSE06": [-84, -85, -103]}}, {"nucleus": "¹¹⁵In of atom 5", "neighbours": "O at 2.06, 2.07, 2.08, 2.13 and 2.50 Å; nearest metal Ga at 3.11 Å", "from_the_defect_Å": 2.34, "in_the_perfect_film": "O at 2.09, 2.10, 2.11, 2.19, 2.19 and 2.61 Å; nearest metal Ga at 3.15 Å", "moved_from_there_Å": 0.16, "spin_in_s,_p_and_d": {"r²SCAN": "0.010 0.006 0.003", "LAK": "0.009 0.005 0.004", "HSE06": "0.011 0.007 0.003"}, "isotropic_coupling_MHz": {"r²SCAN": 302, "LAK": 245, "HSE06": 317}, "principal_values_MHz": {"r²SCAN": [293, 294, 320], "LAK": [234, 236, 265], "HSE06": [306, 307, 337]}}, {"nucleus": "¹¹⁵In of atom 17", "neighbours": "O at 2.06, 2.09, 2.15, 2.22 and 2.57 Å; nearest metal Ga at 3.23 Å", "from_the_defect_Å": 4.42, "in_the_perfect_film": "O at 2.06, 2.07, 2.08 and 2.24 Å; nearest metal Ga at 3.23 Å", "moved_from_there_Å": 0.09, "spin_in_s,_p_and_d": {"r²SCAN": "0.012 0.006 0.000", "LAK": "0.011 0.006 0.000", "HSE06": "0.013 0.006 0.000"}, "isotropic_coupling_MHz": {"r²SCAN": 356, "LAK": 293, "HSE06": 352}, "principal_values_MHz": {"r²SCAN": [350, 350, 367], "LAK": [287, 287, 305], "HSE06": [346, 346, 365]}}], "ESR_pattern's_standard_deviation_mT": {"whole": {"r²SCAN": 158.8, "LAK": 147.7, "HSE06": 173.2}, "without_the_nucleus_that_adds_most": {"r²SCAN": 86.7, "LAK": 72.6, "HSE06": 87.6}}, "run_times": ["r²SCAN single point with spin, and hyperfine couplings, in VASP (170 atoms): 3,096 s on 16 vCPUs (AMD EPYC).", "LAK single point with spin, and hyperfine couplings, in VASP (170 atoms): 2,841 s on 16 vCPUs (AMD EPYC).", "HSE06 single point with spin, and hyperfine couplings, in VASP (170 atoms): 3,538 s on 32 vCPUs (Intel Xeon)."]}